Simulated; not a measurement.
{"material": "amorphous SiO₂/largely crystalline HfO₂ with an oxide layer of 75% Li and 25% Dy", "family": "dipole layers between amorphous silica and largely crystalline hafnia", "design": {"dopant": "Li", "codopant": "Dy", "share": 25}, "added_cations_1e14_per_cm2": {"Dy": 1.81, "Li": 5.44}, "method": "Learned potentials made this structure. NEP89 quenched the two films, and PET-MAD relaxed them, and then, with every mass set to 25 u, melted the middle of the stack at 5000 K, held it at 3200 K for 4.5 ps, cooled it to 1400 K in 9 ps and then to 100 K, and relaxed it. r²SCAN in our DFT code at 500 eV (PAW, Γ point, dipole correction) then relaxed it for up to 12 steps, towards 0.12 eV/Å. Atoms tagged 0 stayed where the potentials put them, and those tagged 2 moved as one body. The undoped stacks' and crystalline oxides' values were calculated beforehand in our DFT code, with the same PAW files. A threshold shift is the vacuum step of a blank, which is the same stack with a layer of HfO₂, less this stack's. The learned potential is poor for open 4f shells, so it melted Y in place of Dy, and only the DFT relaxation tells the two apart. There Dy is trivalent, with its 4f electrons held in the core, so their levels are left out of the gap.", "check_against_measurements": "This method missed its check: for six elements, differences between mean shifts were 0.32 V off, where 0.25 was allowed and predicting no change gives 0.44. That supports a large change's direction, and not its size. The other quantities are unchecked. Measured with Dy alone, in other stacks: about −0.25 V from a 1 nm cap, of which an unknown share reached the interface (Van Elshocht et al., Journal of Vacuum Science and Technology B 27, 209, 2009). No measured shift was compared for Li.", "limits": "There is no silicon channel, gate metal or fixed charge, and the layer was put at the interface by hand. The potentials have no explicit long-range electrostatics. PET-MAD's energies favour large dipoles more than r²SCAN's do, so it probably exaggerates differences between layers. The slab's free faces can set its gap. The melt's height is fixed by an assumed volume for each oxide, which the added thickness mostly repeats.", "note": "This is one small glass. Its step scatters from glass to glass by 0.6 to 1.2 V, depending on the layer, so only the mean of many is a prediction. A state's shares are as our DFT code divides it among the atoms, and another division would give other shares.", "caution": "Some of these results are doubtful; see the notes after them.", "zero_of_the_shifts": "The blank only adds HfO₂ to HfO₂, which should shift nothing, yet its vacuum step lies 0.26 ± 0.05 V from that of the stack with no layer, for an unknown cause. So the zero of these shifts is unsure by about that much, and those from the blank were mostly more negative than the measured ones.", "threshold_shift_of_all_cells_V": {"mean": -0.707, "standard_error": 0.075, "cells": 128, "mean_from_the_stack_with_no_layer": -0.443}, "r2SCAN": {"vacuum_step_hafnia_less_silica_eV": -1.827, "slab_gap_eV": 2.499, "highest_filled_state_shares": {"Si": 0.05, "O": 0.92, "Hf": 0.0, "Dy": 0.0, "Li": 0.03}, "lowest_empty_state_shares": {"Si": 0.0, "O": 0.42, "Hf": 0.58, "Dy": 0.0, "Li": 0.0}, "threshold_shift_V": 0.454, "largest_force_left_eV_per_angstrom": 0.071, "dopants": {"Dy": {"effective_coordination_number": 4.74, "oxygen_bond_angstrom": 2.245, "share_of_its_oxygens_on_Si": 0.64, "share_of_its_oxygens_on_Hf": 0.36}, "Li": {"effective_coordination_number": 2.46, "oxygen_bond_angstrom": 1.897, "share_of_its_oxygens_on_Si": 0.71, "share_of_its_oxygens_on_Hf": 0.36}}, "Si_O_Si_bridges": 41, "oxygens_on_one_Si": 14, "O_O_bonds": 0}, "structure_from_the_learned_potentials": {"cell_angstrom": [10.5, 10.5, 28.0], "elements": "Si Si Si O Si O Si O O O O Si Si Si Si O O Si O Si Si O O Si O Si O O Si O O Si O Si O Si Si O Si Si Si O O O O O O O O Si O O O O Si O O O O O O O O O O O O O O O O O O Hf Hf O O O O O O O O O Hf O O O O O O O O Hf O O O Hf O Hf O O Hf O Hf Hf Hf O O O Hf O O Hf Hf O O Hf O O Hf Hf O O O Hf Hf O O Hf Hf O Hf O O O O Hf Hf O O Hf O O O O Dy Li Li O Li O Li Dy Li Li O O", "tags": "10111100011101110101110110100110100001000111000001010100100100000101011121111211211122212221211122121122112222222211222211212111121121211212122111111111111111", "positions_angstrom": [[4.376, 6.83, 10.708], [4.583, 10.281, 6.291], [5.741, 0.684, 13.673], [0.716, 0.462, 11.354], [9.999, 4.273, 13.624], [0.811, 3.31, 13.765], [7.96, 3.932, 8.676], [3.571, 0.845, 5.533], [2.392, 4.998, 7.795], [2.074, 1.627, 15.427], [5.735, 6.902, 9.802], [8.486, 5.275, 11.301], [2.43, 1.911, 6.05], [5.709, 8.235, 14.846], [5.81, 5.742, 12.937], [2.953, 0.854, 10.186], [4.439, 0.126, 7.894], [4.616, 4.329, 15.218], [9.932, 1.533, 7.549], [2.207, 2.533, 14.054], [9.788, 10.266, 11.024], [4.029, 8.231, 11.356], [4.771, 2.489, 9.071], [1.776, 1.67, 11.069], [4.728, 5.61, 11.757], [3.667, 1.329, 8.695], [3.123, 6.276, 9.87], [2.744, 3.464, 5.621], [8.448, 7.494, 6.847], [10.229, 5.587, 14.51], [1.29, 3.035, 10.535], [3.612, 7.319, 6.578], [4.1, 5.539, 16.103], [7.721, 10.218, 6.109], [0.664, 5.128, 5.929], [2.115, 6.365, 8.626], [6.062, 6.389, 8.316], [10.217, 8.829, 10.352], [2.249, 4.91, 6.17], [8.604, 1.15, 8.403], [9.87, 1.815, 5.945], [5.449, 9.566, 13.889], [8.81, 6.59, 10.423], [8.128, 4.044, 10.298], [9.361, 3.34, 5.608], [0.924, 1.578, 5.48], [7.606, 2.42, 8.218], [9.434, 7.773, 8.125], [8.337, 8.736, 5.807], [9.906, 7.447, 9.605], [4.711, 6.505, 7.456], [9.865, 4.82, 12.046], [7.852, 10.403, 7.722], [5.436, 7.052, 13.759], [9.651, 4.77, 6.351], [9.295, 4.494, 7.924], [0.69, 6.437, 9.431], [6.132, 10.405, 5.764], [3.072, 6.178, 5.521], [5.592, 3.274, 16.109], [4.128, 8.732, 5.991], [7.008, 7.414, 7.541], [8.808, 6.131, 6.017], [6.715, 4.896, 8.306], [2.352, 7.602, 7.587], [8.805, 10.177, 12.252], [8.712, 0.802, 5.366], [2.51, 1.731, 12.623], [2.51, 1.845, 7.677], [8.932, 0.72, 9.931], [5.501, 0.826, 12.071], [3.271, 3.694, 14.521], [8.833, 1.634, 22.561], [7.479, 7.108, 18.738], [7.793, 2.607, 15.567], [1.105, 7.194, 16.243], [2.612, 8.091, 18.106], [8.802, 3.385, 20.606], [5.679, 4.528, 13.996], [9.341, 1.38, 15.834], [1.148, 8.62, 22.634], [7.436, 4.84, 18.892], [7.255, 8.123, 15.238], [6.288, 6.646, 17.309], [4.957, 5.123, 21.091], [8.836, 8.627, 22.57], [8.8, 10.374, 20.614], [2.38, 5.588, 18.259], [6.077, 3.376, 20.794], [3.587, 1.627, 22.573], [8.805, 6.885, 20.605], [4.858, 5.142, 19.013], [0.832, 6.879, 20.805], [5.848, 3.474, 18.338], [5.347, 1.583, 19.042], [10.438, 5.098, 19.05], [3.588, 8.618, 22.561], [7.546, 6.876, 22.187], [8.646, 3.486, 13.951], [10.213, 5.131, 21.092], [0.312, 8.76, 19.08], [0.779, 3.483, 17.188], [7.541, 3.38, 22.187], [3.553, 6.856, 20.613], [9.03, 3.709, 18.331], [4.141, 1.475, 16.376], [10.213, 8.626, 21.104], [3.547, 10.38, 20.616], [3.548, 3.367, 20.607], [3.586, 5.114, 22.567], [10.213, 1.628, 21.099], [1.146, 1.629, 22.629], [1.143, 5.129, 22.625], [7.544, 10.378, 22.195], [2.386, 8.742, 15.952], [2.402, 9.227, 14.108], [0.825, 3.378, 20.808], [2.297, 10.374, 22.204], [6.397, 8.624, 22.618], [0.826, 10.376, 20.821], [2.065, 10.005, 18.842], [0.47, 1.502, 16.939], [6.392, 5.127, 22.616], [3.721, 3.074, 17.635], [8.833, 5.135, 22.558], [4.26, 6.71, 17.809], [2.141, 3.635, 18.674], [3.656, 10.37, 17.499], [8.592, 4.347, 16.436], [2.296, 6.87, 22.198], [0.768, 6.929, 18.234], [5.042, 8.429, 18.99], [4.956, 1.628, 21.097], [1.838, 1.49, 18.7], [6.394, 1.633, 22.62], [7.48, 2.48, 17.692], [7.522, 9.158, 18.485], [4.964, 8.622, 21.094], [5.82, 10.186, 18.304], [6.072, 10.377, 20.81], [9.816, 1.744, 18.739], [2.297, 3.374, 22.195], [6.078, 6.873, 20.796], [9.181, 6.978, 17.688], [7.335, 5.669, 12.366], [1.136, 10.067, 16.947], [3.502, 9.933, 12.418], [8.96, 10.359, 18.749], [7.325, 0.509, 11.433], [5.912, 0.541, 16.544], [1.302, 5.343, 15.613], [7.147, 1.227, 14.165], [5.0, 2.313, 10.839], [8.582, 6.435, 15.698], [8.703, 0.1, 14.055], [0.8, 4.689, 10.649], [4.464, 8.195, 15.971], [4.429, 1.306, 14.393]]}, "structure_after_r2SCAN": {"cell_angstrom": [10.5, 10.5, 28.0], "elements": "Si Si Si O Si O Si O O O O Si Si Si Si O O Si O Si Si O O Si O Si O O Si O O Si O Si O Si Si O Si Si Si O O O O O O O O Si O O O O Si O O O O O O O O O O O O O O O O O O Hf Hf O O O O O O O O O Hf O O O O O O O O Hf O O O Hf O Hf O O Hf O Hf Hf Hf O O O Hf O O Hf Hf O O Hf O O Hf Hf O O O Hf Hf O O Hf Hf O Hf O O O O Hf Hf O O Hf O O O O Dy Li Li O Li O Li Dy Li Li O O", "tags": "10111100011101110101110110100110100001000111000001010100100100000101011121111211211122212221211122121122112222222211222211212111121121211212122111111111111111", "positions_angstrom": [[4.391, 6.845, 10.704], [4.583, 10.281, 6.291], [5.89, 0.758, 13.508], [0.691, 0.535, 11.391], [10.115, 4.339, 13.536], [1.078, 3.623, 13.764], [7.96, 3.932, 8.676], [3.571, 0.845, 5.533], [2.392, 4.998, 7.795], [2.266, 1.724, 15.322], [5.744, 6.909, 9.799], [8.609, 5.276, 11.234], [2.43, 1.911, 6.05], [5.973, 8.388, 14.686], [5.976, 5.771, 12.872], [2.929, 0.82, 10.164], [4.439, 0.126, 7.894], [4.865, 4.347, 15.138], [9.932, 1.533, 7.549], [2.378, 2.663, 13.979], [9.827, 10.246, 11.002], [4.053, 8.254, 11.328], [4.771, 2.489, 9.071], [1.779, 1.704, 11.036], [4.782, 5.678, 11.8], [3.667, 1.329, 8.695], [3.13, 6.267, 9.883], [2.744, 3.464, 5.621], [8.448, 7.494, 6.847], [10.172, 5.73, 14.344], [1.332, 3.049, 10.449], [3.612, 7.319, 6.578], [4.408, 5.606, 15.975], [7.721, 10.218, 6.109], [0.664, 5.128, 5.929], [2.115, 6.365, 8.626], [6.062, 6.389, 8.316], [10.349, 8.862, 10.282], [2.249, 4.91, 6.17], [8.604, 1.15, 8.403], [9.87, 1.815, 5.945], [5.599, 9.626, 13.661], [8.855, 6.629, 10.4], [8.166, 4.039, 10.283], [9.361, 3.34, 5.608], [0.924, 1.578, 5.48], [7.606, 2.42, 8.218], [9.434, 7.773, 8.125], [8.337, 8.736, 5.807], [9.954, 7.475, 9.586], [4.711, 6.505, 7.456], [10.001, 4.822, 11.942], [7.852, 10.403, 7.722], [5.805, 7.088, 13.733], [9.651, 4.77, 6.351], [9.295, 4.494, 7.924], [0.703, 6.43, 9.423], [6.132, 10.405, 5.764], [3.072, 6.178, 5.521], [5.855, 3.287, 16.001], [4.128, 8.732, 5.991], [7.008, 7.414, 7.541], [8.808, 6.131, 6.017], [6.715, 4.896, 8.306], [2.352, 7.602, 7.587], [8.796, 9.987, 12.162], [8.712, 0.802, 5.366], [2.565, 1.827, 12.562], [2.51, 1.845, 7.677], [8.947, 0.707, 9.926], [5.611, 0.921, 11.917], [3.53, 3.739, 14.422], [9.158, 1.649, 22.363], [7.765, 7.103, 18.564], [8.01, 2.488, 15.449], [1.521, 7.226, 16.036], [2.898, 8.122, 17.98], [9.127, 3.4, 20.408], [5.91, 4.546, 13.913], [9.541, 1.316, 15.813], [1.473, 8.635, 22.436], [7.762, 4.884, 18.734], [7.536, 8.465, 15.038], [6.673, 6.66, 17.031], [5.282, 5.137, 20.893], [9.161, 8.642, 22.372], [9.125, 10.388, 20.416], [2.684, 5.619, 18.133], [6.402, 3.391, 20.596], [3.912, 1.642, 22.375], [9.13, 6.899, 20.407], [5.22, 5.216, 18.822], [1.157, 6.894, 20.607], [6.15, 3.494, 18.188], [5.571, 1.59, 18.834], [10.737, 5.133, 18.861], [3.913, 8.632, 22.363], [7.871, 6.89, 21.989], [8.892, 3.37, 13.838], [10.538, 5.146, 20.894], [0.561, 8.76, 18.878], [0.933, 3.482, 17.086], [7.866, 3.395, 21.989], [3.878, 6.871, 20.415], [9.326, 3.71, 18.124], [4.355, 1.532, 16.272], [10.538, 8.64, 20.906], [3.872, 10.394, 20.418], [3.873, 3.382, 20.409], [3.911, 5.128, 22.369], [10.538, 1.643, 20.901], [1.471, 1.643, 22.431], [1.468, 5.143, 22.427], [7.869, 10.392, 21.997], [2.721, 8.831, 15.803], [2.636, 9.354, 13.988], [1.15, 3.393, 20.61], [2.622, 10.389, 22.006], [6.722, 8.638, 22.42], [1.151, 10.39, 20.623], [2.335, 10.018, 18.677], [0.714, 1.485, 16.797], [6.717, 5.142, 22.418], [3.964, 3.174, 17.466], [9.158, 5.15, 22.36], [4.514, 6.736, 17.669], [2.349, 3.669, 18.499], [3.927, 10.355, 17.287], [8.734, 4.294, 16.264], [2.621, 6.885, 22.0], [1.044, 6.94, 17.986], [5.398, 8.407, 18.778], [5.281, 1.642, 20.898], [2.181, 1.511, 18.485], [6.719, 1.648, 22.422], [7.759, 2.453, 17.628], [7.824, 9.177, 18.292], [5.289, 8.636, 20.896], [6.137, 10.201, 18.085], [6.397, 10.392, 20.612], [10.144, 1.717, 18.628], [2.622, 3.389, 21.997], [6.403, 6.887, 20.598], [9.435, 6.965, 17.43], [7.477, 5.658, 12.302], [1.404, 10.072, 16.807], [3.639, 10.063, 12.252], [9.304, 10.301, 18.552], [7.378, 0.388, 11.299], [6.182, 0.627, 16.363], [1.429, 5.682, 15.003], [7.329, 1.2, 13.986], [5.223, 2.422, 10.763], [8.486, 6.433, 15.565], [8.446, -0.505, 14.009], [0.957, 4.725, 10.632], [4.783, 8.288, 15.834], [4.612, 1.365, 14.282]]}, "notes_on_the_results": {"known_limit": "Where our DFT code holds a lanthanide's 4f shell in the core, it uses pslibrary's PAW files with an added f projector. That projector was set by agreement with VASP, so a repeat in VASP isn't wholly independent. "}, "run_times": ["melt and quench of 2 cells with the learned potential PET-MAD, 64 runs (158 atoms): 2,567 to 4,824 s each on 4 vCPUs (AMD EPYC, Intel Xeon).", "r²SCAN relaxation in our DFT code, 128 runs (158 atoms): 110 to 700 s each on 16 vCPUs (AMD EPYC, Intel Xeon).", "HSE06 single point in our DFT code, 4 runs (158 atoms): 462 to 659 s each on 16 vCPUs (AMD EPYC)."]}